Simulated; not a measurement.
{"formula": "Cd2RhO4", "space_group": "Pbam", "property": "band gap", "method": {"name": "HSE06, without phonons or spin–orbit coupling", "program": "dft", "known_error": "In our one test on a magnet of a 4d or 5d metal HSE06's gap was about 2 eV wider than the measured one, and in 44 magnetic insulators of 3d metals it missed by 0.7 eV on average."}, "notes": ["The least direct gap is taken within one spin.", "HSE06's band edges were sought on its k-mesh, at points where the ground state's bands lie at or near their edges, and where its own levels pointed to a narrower gap. So a place that symmetry doesn't fix is usually taken from those bands, and is only rough.", "An atomic sphere holds only a third to three quarters of a 4d or 5d ion's spin.", "Coordinates of k are in the reciprocal axes of the conventional cell.", "The remaining notes are on the crystal's structure and ground state.", "Without a U, r²SCAN can turn an insulating oxide or halide with moments into a metal.", "r²SCAN can give a metal moments that are too large, or that the real one lacks, and can choose the wrong order."], "caution": "Some of these results are doubtful; see the notes after them.", "values": {"band_gap_eV": 0.78, "gap_type": "indirect", "valence_top_at": "zone-boundary point k = (0, 0, 0.5)", "conduction_bottom_at": "near k = (0, 0, 0.22)", "least_direct_gap_eV": 1.11, "least_direct_gap_at": "near k = (0, 0, 0.33)", "sizes_of_the_largest_moments_within_atomic_spheres_μB": {"Rh": 0.59}}, "structure": {"cell": {"a": 5.52, "b": 9.777, "c": 3.12}, "sites": [["Cd", "4g", 0.0559, 0.3238, 0], ["Rh", "2b", 0, 0, 0.5], ["O", "4g", 0.2209, 0.0407, 0], ["O", "4h", 0.1379, 0.8121, 0.5]], "relaxed_in": "r²SCAN", "starting_structure": "a calculated one from the Open Quantum Materials Database"}, "ground_state": {"method": "r²SCAN", "program": "dft", "energy_above_hull_meV_per_atom": 32, "band_gap_eV": 0.0, "magnetic_order": "ferromagnetic"}, "notes_on_the_results": {"notes": ["Both edges belong to the minority spin.", "HSE06 can hold up moments and open a false gap in a compound of a 4d or 5d metal that is really a metal, as many ruthenates and molybdates are.", "The structure was relaxed as a metal's, since r²SCAN leaves it no gap.", "The remaining notes are on the crystal's structure and ground state.", "The ground state leaves out spin–orbit coupling, which is strong on Rh, and can change or remove the moments, and with them the order and any gap."]}, "run_times": {"this_property": ["HSE06 single point with band energies, 3 runs (14 atoms, 135 k-points, spin-polarised): from 98 s to 3.6 min (both of those: bands at 15 k-points) on 16 vCPUs (Intel Xeon), summing to 7.1 min.", "PBEsol+U single point, 4 runs (14 atoms, 20 k-points, spin-polarised): 10 to 14 s each on 4 vCPUs (Intel Xeon), summing to 47 s.", "PBEsol+U search for the lowest filling of the orbitals (14 atoms, 20 k-points, spin-polarised, light settings): 99 s on 4 vCPUs (Intel Xeon).", "Together these used 2.1 vCPU-hours."]}}